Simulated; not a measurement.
{"series": "Guests making the same hops into vacancies of amorphous W₅₀Si₂₀N₃₀, in which only the guest changes", "guest": "Au", "host": "amorphous W₅₀Si₂₀N₃₀", "what": "One Au atom on a site of W, hopping into a vacancy of that site's element beside it. A real glass needn't diffuse by vacancies, which can close up, above all when it's warm.", "method": "Plane-wave PAW DFT in our DFT code, in neutral cells at the host's own lattice, with a Gaussian smearing of 0.1 eV and no vibrational terms. r²SCAN relaxed the atoms to about 0.025 eV/Å, and ran climbing-image elastic bands to 0.06, at the one k-point (¼, ¼, ¼) and without the program's default test that a top has only one unstable direction. Its energies are single points with a search for lower electronic states, on a shifted 2×2×2 mesh, with a smooth cutoff centred on 510 eV, and are extrapolated to no smearing. PBEsol and RPBE have the same structures, scaled to the host's volume in that functional, with no relaxation or search of their own, so a very low barrier can come out negative. They start from r²SCAN's state, or for a foreign guest from V to Ni afresh, with a moment on it.", "search": "The learned potential PET-MAD-S 1.6 tried 24 random vacancies, each with up to three of its nearest like atoms. 24 stayed open at both ends of a hop with a barrier, and each took its easiest such hop. r²SCAN ran 12 of them for the host's own atom, and these are among those that it confirmed. So they aren't a fair sample of all its sites, and probably favour that atom over a guest. A guest starts from that atom's band. The potential also relaxed three bowed paths for it, and r²SCAN ran the lowest that went another way, if that was about as low. Other neighbours' hops, and the vacancy's way back round the guest, weren't tried.", "definitions": "The substitution energy is that of exchanging a host atom for the guest, with both elements as reservoirs. It and the binding count from any lower state to which the host relaxed once its atom was put back (host_settled_by_eV). A vacancy's formation energy is against its own element too. The binding is positive where the guest makes the vacancy cheaper to form. The barrier is the path's top over its start. The activation over the host's own atom is the guest's barrier, less that atom's on the same hop and less the binding. An element's reference is its crystal, relaxed in each functional: face-centred cubic Au; body-centred cubic W. A rate is (kT/h) exp(−barrier/kT), with that prefactor assumed, for a guest that is already at the start. It ignores the hop back, and so is no rate of diffusion. Neighbours lie within 0.45 Å of the sum of the two covalent radii. Charges and volumes are Bader's, and are null where the program warned of unstable basins at or beside the guest, and for Be, whose charges proved erratic. Moments are Hirshfeld's, and in a host that is otherwise no magnet a small one on the cell alone may be an artefact. atoms_near lists those within 3.6 Å of the guest, by their x, y and z from it in Å. band is at the one k-point, and gives each image's distance of the guest from its start in Å, and its energy in eV. Of the other bands, an unfinished one was usually stopped as too high, so its top is no saddle, and one to no well ends under 0.05 eV below its top. band's_warnings are the program's own codes. estimated_change_at_a_relaxed_volume_eV comes from the pressures and the bulk modulus, and isn't included in any value.", "lab_check": "This sort of host hasn't been checked. In metallic glasses, changes between guests in the main method's mean activation over the host's own atom missed those in measured activation energies of diffusion by 105% of their size.", "known_errors": "Sites differ, and one guest's barriers in one host scatter by a median 60% of their mean. A missed path leaves a barrier too high. Twice as many bowed paths from another seed moved 48 barriers by a mean of 0.000 eV (0.0% of their mean size). Going from the one k-point to the mesh moved 1309 barriers of voids and vacancies by a mean of 0.05 eV (5% of their mean size), and a 3×3×3 mesh then moved 16 voids' barriers by a mean of 0.02 eV (1% of their mean size). VASP's r²SCAN, on the same structures, differed from 23 barriers by a mean of 0.005 eV (0.5% of their mean size). The test of a top's order left 13 voids' barriers unchanged, 12 of them in metallic glasses. Three more, in trial cells of nitrides, gave no comparison, as the repeat found a lower start. No larger cell was tried.", "note": "These cells have only 0.4 to 0.9 N beside each Si, against 2.2 to 3.2 in our W–Si–N glasses with more N. So fast a quench may leave too few Si–N bonds, and the effect on these values is untested.", "the_host": {"cells": "3 periodic cells with no surface, chosen from four or five for a low energy and no strong Bragg peak, though so small a cell can be partly ordered or demixed. Learned potentials quenched them from the melt (NEP89, under 1 GPa, at about 8 and 30 K/ps; PET-MAD-S 1.6 at about 200 K/ps), with springs to keep hot anions from pairing. The learned PET-MAD-S 1.6 annealed each briefly and kept whichever of 340 or more local disturbances, swaps of unlike atoms among them, lowered it, and r²SCAN relaxed it to about zero stress. Such a glass can still settle further, and a deposited film can be more porous, less pure or crystalline.", "atoms_in_a_cell": {"N": 33, "Si": 22, "W": 55}, "in_r²SCAN_without_spin": {"density_g_cm3": 13.04, "one_cell's_rough_bulk_modulus_GPa": 250, "states_at_the_Fermi_level_per_eV_and_atom": 0.35, "mean_Bader_charges_e": {"N": -1.6, "Si": 0.22, "W": 0.87}}}, "over_the_hops": {"on_W_sites": {"substitution_energy_eV": {"count": 4, "mean": {"r²SCAN": 1.79, "PBEsol": 1.79, "RPBE": 1.67}, "r²SCAN's_range": [1.22, 2.3], "r²SCAN's_standard_error": 0.23, "methods'_agreement_beyond_0.05_eV": {"on_each_member's_sign": {"agree": 4, "disagree": 0}, "on_each_pair's_order": {"agree": 6, "disagree": 0}}}, "binding_to_the_vacancy_eV": {"count": 1, "mean": {"r²SCAN": 0.41, "PBEsol": 0.44, "RPBE": 0.39}, "methods'_agreement_beyond_0.05_eV": {"on_each_member's_sign": {"agree": 1, "disagree": 0}}}, "barrier_eV": {"count": 2, "mean": {"r²SCAN": 0.45, "PBEsol": 0.29, "RPBE": 0.42}, "r²SCAN's_range": [0.22, 0.68], "r²SCAN's_standard_error": 0.23, "methods'_agreement_beyond_0.05_eV": {"on_each_member's_sign": {"agree": 2, "disagree": 0}, "on_each_pair's_order": {"agree": 1, "disagree": 0}}}, "activation_over_the_host's_own_atom_eV": {"count": 1, "mean": {"r²SCAN": -1.89, "PBEsol": -1.98, "RPBE": -1.83}, "methods'_agreement_beyond_0.05_eV": {"on_each_member's_sign": {"agree": 1, "disagree": 0}}}}}, "hops": [{"hop": 1, "cell": 1, "between_sites_of": "W", "no_barrier": "The guest hardly rests at its start, as its path rises by under 0.05 eV, on the band or in the single points.", "no_binding": "The guest's places with and without the vacancy are 1.1 Å apart, so the difference between two sites might count as binding.", "substitution_energy_eV": {"r²SCAN": 1.67, "PBEsol": 1.69}, "barrier_of_the_host's_own_atom_eV": {"r²SCAN": 0.62, "PBEsol": 0.72, "RPBE": 0.6}, "vacancy's_formation_energy_with_no_guest_eV": {"r²SCAN": 0.87, "PBEsol": 1.11, "RPBE": 0.58}, "in_r²SCAN": {"with_no_vacancy": {"distance_from_the_site_Å": 0.5, "neighbours": {"N": {"count": 1, "shortest_Å": 2.3, "mean_Å": 2.3}, "Si": {"count": 1, "shortest_Å": 2.56, "mean_Å": 2.56}, "W": {"count": 5, "shortest_Å": 2.55, "mean_Å": 2.91}}, "charge_e": -0.37, "volume_Å³": 18.6, "moment_μB": 0.0}, "at_the_start": {"neighbours": {"N": {"count": 1, "shortest_Å": 2.28, "mean_Å": 2.28}, "W": {"count": 7, "shortest_Å": 2.83, "mean_Å": 3.15}}, "charge_e": -0.18, "volume_Å³": 21.8, "moment_μB": 0.0}}}, {"hop": 2, "cell": 2, "between_sites_of": "W", "barrier_eV": {"r²SCAN": 0.68, "PBEsol": 0.38, "RPBE": 0.65}, "end_over_start_eV": {"r²SCAN": -0.03, "PBEsol": -0.49, "RPBE": -0.06}, "substitution_energy_eV": {"r²SCAN": 1.97, "PBEsol": 1.88, "RPBE": 1.82}, "binding_to_the_vacancy_eV": {"r²SCAN": 0.41, "PBEsol": 0.44, "RPBE": 0.39}, "activation_over_the_host's_own_atom_eV": {"r²SCAN": -1.89, "PBEsol": -1.98, "RPBE": -1.83}, "barrier_of_the_host's_own_atom_eV": {"r²SCAN": 2.16, "PBEsol": 1.92, "RPBE": 2.09}, "vacancy's_formation_energy_with_no_guest_eV": {"r²SCAN": 1.07, "PBEsol": 1.34, "RPBE": 0.92}, "log10_of_the_hop's_rate_per_s": {"100 °C": {"r²SCAN": 3.7, "PBEsol": 7.8, "RPBE": 4.1, "spread": 4.1}, "400 °C": {"r²SCAN": 8.0, "PBEsol": 10.3, "RPBE": 8.3, "spread": 2.3}}, "in_r²SCAN": {"with_no_vacancy": {"distance_from_the_site_Å": 0.6, "neighbours": {"N": {"count": 1, "shortest_Å": 2.13, "mean_Å": 2.13}, "Si": {"count": 3, "shortest_Å": 2.45, "mean_Å": 2.58}, "W": {"count": 6, "shortest_Å": 2.7, "mean_Å": 2.95}}, "charge_e": -0.86, "volume_Å³": 19.4, "moment_μB": 0.0}, "at_the_start": {"neighbours": {"N": {"count": 1, "shortest_Å": 2.16, "mean_Å": 2.16}, "Si": {"count": 3, "shortest_Å": 2.48, "mean_Å": 2.62}, "W": {"count": 6, "shortest_Å": 2.73, "mean_Å": 3.0}}, "charge_e": -0.62, "volume_Å³": 19.7, "moment_μB": 0.0, "atoms_near": "N 1.96 0.91 -0.04; Si -0.48 -1.06 -2.19; Si -0.91 -2.43 0.61; Si -2.17 1.04 1.26; W -2.58 -0.63 -0.60; W 1.24 -1.49 2.09; W 1.33 -2.38 -1.04; W -0.12 1.27 2.72; W 1.41 2.82 0.25; Si 2.70 0.73 -1.60; N 2.65 -1.06 -1.73; Si -0.95 3.04 1.00; W -2.17 2.34 -1.08; W -2.04 -0.99 2.62; W 2.73 0.90 1.96"}, "at_the_top": {"neighbours": {"N": {"count": 1, "shortest_Å": 2.18, "mean_Å": 2.18}, "Si": {"count": 3, "shortest_Å": 2.45, "mean_Å": 2.61}, "W": {"count": 4, "shortest_Å": 2.74, "mean_Å": 2.97}}, "charge_e": -0.47, "volume_Å³": 19.8, "moment_μB": 0.0}, "moving_most_across_the_top": "Si, 2.5 Å from the guest", "at_the_end": {"neighbours": {"N": {"count": 1, "shortest_Å": 2.49, "mean_Å": 2.49}, "Si": {"count": 2, "shortest_Å": 2.48, "mean_Å": 2.66}, "W": {"count": 7, "shortest_Å": 2.82, "mean_Å": 2.99}}, "charge_e": -0.57, "volume_Å³": 19.2, "moment_μB": 0.0}, "jump_Å": 2.49, "neighbours_left_behind": 7, "other_atoms_that_moved_over_1_Å": ["Si 1.7"], "band": [[0.0, 0.0], [0.2, 0.16], [0.6, 0.21], [0.8, 0.48], [1.0, 0.67], [1.3, 0.61], [1.6, 0.34], [2.1, 0.07], [2.5, -0.05]], "moved_with_spin": false, "rise_in_the_cell's_pressure_from_start_to_top_GPa": -0.98, "estimated_change_at_a_relaxed_volume_eV": {"barrier": -0.02}}, "notes_on_the_results": {"doubts": ["At the end, a host atom lies over 1 Å from its place in the hop of the host's own atom."]}}, {"hop": 3, "cell": 2, "between_sites_of": "W", "no_binding": "The guest's places with and without the vacancy are 2.2 Å apart, so the difference between two sites would count as binding.", "doubts": ["At the start, the guest lies over 1 Å from its place in the hop of the host's own atom."], "barrier_eV": {"r²SCAN": 0.22, "PBEsol": 0.19, "RPBE": 0.2}, "end_over_start_eV": {"r²SCAN": 0.03, "PBEsol": 0.05, "RPBE": -0.03}, "substitution_energy_eV": {"r²SCAN": 2.3, "PBEsol": 2.33, "RPBE": 2.11}, "barrier_of_the_host's_own_atom_eV": {"r²SCAN": 0.49, "PBEsol": 0.6, "RPBE": 0.44}, "log10_of_the_hop's_rate_per_s": {"100 °C": {"r²SCAN": 9.9, "PBEsol": 10.3, "RPBE": 10.2, "spread": 0.4}, "400 °C": {"r²SCAN": 11.5, "PBEsol": 11.7, "RPBE": 11.7, "spread": 0.2}}, "in_r²SCAN": {"with_no_vacancy": {"distance_from_the_site_Å": 0.9, "neighbours": {"N": {"count": 3, "shortest_Å": 2.03, "mean_Å": 2.19}, "W": {"count": 6, "shortest_Å": 2.7, "mean_Å": 2.98}}, "charge_e": 0.13, "volume_Å³": 17.9, "moment_μB": 0.0}, "at_the_start": {"neighbours": {"N": {"count": 1, "shortest_Å": 2.2, "mean_Å": 2.2}, "Si": {"count": 2, "shortest_Å": 2.35, "mean_Å": 2.54}, "W": {"count": 6, "shortest_Å": 2.89, "mean_Å": 3.15}}, "charge_e": -0.55, "volume_Å³": 22.5, "moment_μB": 0.0}, "at_the_top": {"neighbours": {"N": {"count": 1, "shortest_Å": 2.23, "mean_Å": 2.23}, "Si": {"count": 2, "shortest_Å": 2.48, "mean_Å": 2.62}, "W": {"count": 6, "shortest_Å": 2.68, "mean_Å": 3.06}}, "charge_e": -0.51, "volume_Å³": 22.0, "moment_μB": 0.0}, "moving_most_across_the_top": "the guest", "at_the_end": {"neighbours": {"N": {"count": 1, "shortest_Å": 2.24, "mean_Å": 2.24}, "Si": {"count": 1, "shortest_Å": 2.9, "mean_Å": 2.9}, "W": {"count": 6, "shortest_Å": 2.58, "mean_Å": 2.88}}, "charge_e": -0.6, "volume_Å³": 21.2, "moment_μB": 0.0}, "jump_Å": 1.45, "neighbours_left_behind": 4, "other_atoms_that_moved_over_1_Å": [], "band": [[0.0, 0.0], [0.1, 0.02], [0.2, 0.09], [0.4, 0.16], [0.6, 0.24], [0.8, 0.27], [0.9, 0.26], [1.2, 0.2], [1.4, 0.15], [1.4, 0.13], [1.4, 0.12]], "other_bands'_tops_eV": ["0.27"], "moved_with_spin": false, "rise_in_the_cell's_pressure_from_start_to_top_GPa": 0.17, "estimated_change_at_a_relaxed_volume_eV": {"barrier": 0.0}}}, {"hop": 4, "cell": 3, "between_sites_of": "W", "no_barrier": "From both sites the guest relaxed to within 1 Å of one place, so it makes no hop between them.", "no_binding": "The guest's places with and without the vacancy are 2.1 Å apart, so the difference between two sites would count as binding.", "doubts": ["At the start, the guest lies over 1 Å from its place in the hop of the host's own atom."], "substitution_energy_eV": {"r²SCAN": 1.22, "PBEsol": 1.24, "RPBE": 1.21}, "barrier_of_the_host's_own_atom_eV": {"r²SCAN": 1.58, "PBEsol": 1.82, "RPBE": 1.44}, "vacancy's_formation_energy_with_no_guest_eV": {"PBEsol": 1.72, "RPBE": 1.43}, "in_r²SCAN": {"with_no_vacancy": {"distance_from_the_site_Å": 0.5, "neighbours": {"N": {"count": 1, "shortest_Å": 2.15, "mean_Å": 2.15}, "Si": {"count": 3, "shortest_Å": 2.47, "mean_Å": 2.49}, "W": {"count": 5, "shortest_Å": 2.78, "mean_Å": 2.97}}, "charge_e": -0.63, "volume_Å³": 19.1, "moment_μB": 0.0}, "at_the_start": {"neighbours": {"Si": {"count": 1, "shortest_Å": 2.34, "mean_Å": 2.34}, "W": {"count": 6, "shortest_Å": 2.68, "mean_Å": 2.88}}, "charge_e": -0.96, "volume_Å³": 22.5, "moment_μB": 0.0, "atoms_near": "Si -2.03 -1.11 0.35; W 2.30 1.38 0.11; W -0.03 2.70 -0.28; W 2.13 -1.69 -0.66; N 0.59 -1.31 2.54; Si 0.76 0.87 -2.71; W -2.66 1.12 -0.60; W 2.34 -0.77 1.79; W 0.06 -2.84 1.19; N -1.48 2.48 -1.70; N 0.86 -3.32 -0.91"}}}], "run_times": ["r²SCAN relaxations and elastic bands in our DFT code, for a hop into a vacancy, 4 runs (109 atoms): 31 to 70 s each on one H200.", "searches for lower electronic states, and single points in r²SCAN, PBEsol and RPBE, in our DFT code, 4 runs (109 atoms): 2,200 to 2,543 s each on 16 vCPUs (AMD EPYC).", "a search for paths on the learned potential PET-MAD-S 1.6, 4 runs (109 atoms): 65 to 608 s each on 4 vCPUs (AMD EPYC).", "r²SCAN relaxations and elastic bands in our DFT code, for a hop into a vacancy, 4 runs (109 atoms): 19 to 57 s each on one H100.", "searches for lower electronic states, and single points in r²SCAN, PBEsol and RPBE, in our DFT code, 8 runs (109 to 110 atoms): 30 to 104 s each on one H100.", "r²SCAN relaxations in our DFT code, of a guest on the host's site, 4 runs (110 atoms): 203 to 295 s each on 8 vCPUs (AMD EPYC 9755, Intel Xeon).", "r²SCAN relaxation of an element's crystal in our DFT code, 2 runs (1 atoms): 7 to 9 s each on 8 vCPUs (AMD EPYC).", "PBEsol relaxation of an element's crystal in our DFT code, 2 runs (1 atoms): 7 s each on 8 vCPUs (AMD EPYC).", "RPBE relaxation of an element's crystal in our DFT code, 2 runs (1 atoms): 7 to 8 s each on 8 vCPUs (AMD EPYC).", "searches for lower electronic states, and single points in r²SCAN, PBEsol and RPBE, in our DFT code, 3 runs (110 atoms): 29 to 40 s each on one H200."]}